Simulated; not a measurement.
{"formula": "BaPd4Au8", "space_group": "I4/mmm", "property": "Mössbauer parameters", "of": {"nucleus": "197Au"}, "method": {"name": "r²SCAN", "program": "dft", "known_error": "Those of linear gold(I) were 11 to 38% too small, and those of square-planar gold(III) up to 1.9 mm/s off, most of all where the measured one is near zero."}, "notes": ["Spin–orbit coupling is left out, which can move the gradients at and beside Au. In our tests it moved some heavy elements' by next to nothing, and Bi's in Bi₂Se₃ by over half.", "Where the asymmetry is near 1, the signs and Vzz's axis say little."], "structure": {"cell": {"a": 9.331, "c": 5.589}, "sites": [["Ba", "2a", 0, 0, 0], ["Pd", "8f", 0.25, 0.25, 0.25], ["Au", "8i", 0.3457, 0, 0], ["Au", "8j", 0.2748, 0.5, 0]], "relaxed_in": "r²SCAN", "starting_structure": "a calculated one from the Alexandria database"}, "values": {"sites": {"Au1": {"isomer_shift_mm_per_s": null, "quadrupole_splitting_mm_per_s": 1.56, "Vzz_1e21_V_per_m2": 12.7, "asymmetry": 1.0}, "Au2": {"isomer_shift_mm_per_s": null, "quadrupole_splitting_mm_per_s": -2.15, "Vzz_1e21_V_per_m2": -20.2, "asymmetry": 0.19, "Vzz_axis": "at right angles to c"}}}, "ground_state": {"method": "r²SCAN", "program": "dft", "energy_above_hull_meV_per_atom": 31, "magnetic_order": "none"}, "notes_on_the_results": {"notes": ["The parameters are for atoms at rest. Velocities are for the γ ray of 77.3 keV. The splitting has the sign of eQVzz, for the ground level's tabulated quadrupole moment Q of +547 mb (Stone, IAEA, INDC(NDS)-0833, 2021). A site's number counts its element's sites in the structure's order.", "At Au1 the isomer shift comes out as +0.33 mm/s.", "At Au1 the asymmetry is so near 1 that the quadrupole splitting and Vzz have no sign.", "At Au2 the isomer shift comes out as +1.42 mm/s.", "By Löwdin's projections in the DFT code, Au1's d orbitals hold 9.77 electrons, and dxy + dx²−y² − (dxz + dyz)/2 − dz² is +0.03, with z along the axis of Vzz; Au2's d orbitals hold 9.74 electrons, and dxy + dx²−y² − (dxz + dyz)/2 − dz² is +0.03, with z along the axis of Vzz. These counts move charge from anions to cations, so they compare only between sites with like neighbours, and to about 0.03 electron. A positive imbalance makes Vzz more positive, but uneven p orbitals, which aren't counted, often outweigh it.", "The isomer shift is against a source in Pt, from the density at the nucleus by a straight line that is fitted to the measured shifts of 12 sites. It misses those by nearly a fifth of their range, so the shift isn't given as a value."]}, "run_times": {"this_property": ["r²SCAN single point with electric field gradients (13 atoms, 768 k-points): 2.2 min on 4 vCPUs (Intel Xeon).", "r²SCAN single point with electric field gradients on a coarser k-mesh as a check (13 atoms, 360 k-points): 23 s on 4 vCPUs (Intel Xeon).", "r²SCAN single point (13 atoms, 360 k-points): 66 s on 4 vCPUs (Intel Xeon).", "Together these used 15 vCPU-minutes."]}}